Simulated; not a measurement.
{"material": "amorphous La₂O₃", "defect": "N in place of O", "method": "These results are calculated by density functional theory, in the hybrid HSE06 unless a key names another functional. The film is modelled by 6 periodic cells, with no surface, which were chosen from 9 for a low energy and a wide gap. First the learned potential PET-MAD-S 1.6 quenched them from the melt at about 400 K/ps, with springs to keep hot anions from pairing. r²SCAN then aged each by keeping whichever of over 100 local disturbances lowered it, and r²SCAN+rVV10 relaxed it to zero stress. Plain r²SCAN then relaxed its atoms once more. Each site is a random O atom of a cell. The film only relaxes about the defect, and isn't melted or annealed with it, so an impurity that was there during growth may be bonded otherwise. Our plane-wave PAW DFT code relaxed each charge at fixed volume and spin, first in r²SCAN (500 eV) from distorted starts and from the neighbouring charges' structures, and then in HSE06 (450 eV) from the best of those, at Γ. Spin–orbit coupling and zero-point motion are left out. Charged cells have Kumagai and Oba's correction, and vertical levels that of Gake et al., both in our own code, with the film's dielectric constants from perturbation theory in r²SCAN, at Γ in one to three of its cells.", "known_error": "In our tests, mostly on vacancies, H and main-group guests in oxides and nitrides, a site's thermodynamic level in HSE06 moved by 0.05 eV in VASP at the same structures (root mean square), by 0.2 in a cell four times as large, and by 0.2 with 60% more starts, which moved a mean of six sites by 0.1. Most hardly moved, and a few by 1 eV or more. Those starts moved HSE06's vertical levels by 0.4 eV, and formation energies in both HSE06 and r²SCAN by 0.2, apart from two sites in Si₃N₄. Where we compared them, HSE06's gaps of such cells lay from about 1.5 eV under measured ones (SiO₂ and AlN) to about 1 over (Nb₂O₅), so whether a level near an edge is in a real film's gap isn't settled.", "check_against_measurements": "In HSE06, eleven vertical levels in amorphous oxides were 0.9 eV from measured absorption, photoemission and detrapping energies (root mean square), which misses our bar of 0.6, though an absorption also has the attraction that these leave out. The error in a change was 1.2 eV, against 2.1 for predicting none. HSE06's thermodynamic levels in two silicate glasses failed against redox potentials in melts: under 80% of pairs were in order, and changes were worse than predicting none. A melt compensates each charge and these cells don't, and the errors follow the defect's charge, by about 1 eV for each unit.", "definitions": "A level is the Fermi level at which two relaxed charges are equal in energy, whatever barrier lies between them. A vertical level keeps the atoms of its first charge, and has no attraction between electron and hole. Each method's edges are its own highest filled and lowest empty levels of the same cell with nothing added. They can be tail states, and they and the film's own traps can lie on the miscoordinated atoms that a fast quench leaves. U is the level at which a charge gains an electron less that at which it loses one. It is given only at sites where every carrier is on or beside the defect, so its mean needn't be the difference of the mean levels. A carrier counts as spread if under about half of it lies in a sphere of 15 atoms' volume. So small a cell can't hold a shallow, hydrogen-like state. A state with no unpaired electron is spin-restricted. Each method has its own state of each charge, which is the lowest that it found, except that one with a spread carrier has to be 0.7 eV lower to count, and one with a carrier trapped elsewhere 0.5 eV. Charges that weren't tried can be lower, as the film itself can trap further carriers. A bond is any contact within 0.45 Å of the covalent radii's sum that no third atom bridges at over 80°. Formation energies have the Fermi level at the method's own valence edge, and exchange atoms with N₂ molecules and O₂ molecules. They leave out what the glass itself gained, where undoing the defect shows a gain. An atom's spin or share is that in its Voronoi cell.", "charges_tried": ["+1", "0", "−1"], "site": "1 of 6", "place_angstrom": [9.4, 1.2, 6.42], "bonds_of_the_O_that_was_there_in_r2scan": "La at 2.33, La at 2.36, La at 2.39, La at 2.44 Å", "the_host_cells_atoms_by_number_of_bonds_in_r2scan": {"La": {"5": 2, "6": 22, "7": 17, "8": 1}, "O": {"3": 2, "4": 44, "5": 15, "6": 2}}, "structure_before_relaxing_made_from_the_r2scan_host": {"lattice_angstrom": [[12.027, 0.23, 0.23], [0.225, 12.414, -0.317], [0.245, -0.328, 12.133]], "positions_angstrom": {"La1": [8.21, 11.82, 6.51], "La2": [6.06, 0.1, 10.28], "La3": [2.31, 11.12, 9.7], "La4": [4.23, 10.18, 3.52], "La5": [5.82, 3.58, 11.82], "La6": [10.24, 11.91, 10.28], "La7": [8.06, 4.83, 2.61], "La8": [2.68, 5.59, 10.48], "La9": [1.64, 2.22, 10.28], "La10": [10.46, 7.85, 5.32], "La11": [8.44, 8.94, 8.68], "La12": [3.69, 0.41, 1.14], "La13": [8.68, 6.9, 11.78], "La14": [6.08, 7.59, 5.55], "La15": [1.89, 1.33, 4.78], "La16": [4.69, 2.47, 7.89], "La17": [1.86, 6.72, 3.96], "La18": [10.92, 2.04, 8.06], "La19": [7.89, 3.05, 5.91], "La20": [10.48, 9.98, 0.78], "La21": [12.02, 8.44, 9.94], "La22": [5.65, 0.74, 4.33], "La23": [10.21, 0.74, 4.25], "La24": [6.44, 10.21, 0.36], "La25": [6.69, 5.4, 8.74], "La26": [4.8, 11.11, 6.89], "La27": [12.77, 10.44, 3.64], "La28": [10.15, 3.08, 11.61], "La29": [5.02, 7.0, 1.94], "La30": [11.16, 4.2, 4.68], "La31": [8.05, 9.98, 3.64], "La32": [2.45, 8.18, 7.1], "La33": [12.13, 0.87, 1.32], "La34": [2.09, 3.74, 1.67], "La35": [11.43, 6.48, 1.63], "La36": [10.75, 5.68, 8.29], "La37": [7.64, 1.15, 1.41], "La38": [1.79, 4.49, 6.97], "La39": [4.96, 8.41, 9.93], "La40": [-0.36, 10.62, 6.63], "La41": [4.68, 4.27, 4.52], "La42": [2.13, 8.89, 0.52], "O43": [6.67, 15.31, 3.55], "O44": [10.18, 0.83, 12.66], "O45": [6.18, 3.08, 9.66], "O46": [8.02, 11.68, 11.45], "O47": [12.71, 5.19, 3.24], "O48": [3.74, 9.72, 8.36], "O49": [10.08, 10.51, 5.04], "O50": [8.19, 8.41, 5.53], "O51": [3.61, -0.27, 5.23], "O52": [4.93, 5.98, 10.16], "O53": [11.24, 11.61, 2.31], "O54": [4.13, 9.05, 5.65], "O55": [0.99, 9.72, 8.24], "O56": [7.79, 3.27, 0.75], "O57": [0.81, 8.76, 5.38], "O58": [8.37, 9.17, 1.33], "O59": [9.26, 3.05, 3.93], "O60": [9.66, 4.15, 6.99], "O61": [2.84, 3.67, 8.86], "O62": [6.36, 1.2, 6.61], "O63": [0.34, 0.31, 9.21], "O64": [3.15, 6.08, 5.79], "O65": [12.26, -0.14, 5.5], "O66": [0.18, 1.83, 3.12], "O67": [6.65, 5.93, 0.74], "O68": [6.82, 10.91, 8.23], "O69": [5.76, 1.3, 12.34], "O70": [12.46, 2.97, 6.36], "O71": [11.65, 3.73, 9.54], "O72": [9.92, 6.11, 3.69], "O73": [10.47, 8.05, 7.76], "O74": [12.19, 3.25, 0.33], "O75": [6.25, 5.93, 3.83], "O76": [5.4, -0.7, 2.39], "O77": [9.75, 11.13, 8.1], "O78": [3.37, 2.08, 2.91], "O79": [2.57, 8.07, 10.4], "O80": [2.37, 11.26, 1.96], "O81": [3.37, 2.91, 5.96], "O82": [1.17, 6.3, 8.57], "O83": [11.95, 6.03, 6.03], "O84": [6.0, 8.74, 3.21], "O85": [3.52, 5.35, 2.78], "O86": [7.18, 8.46, 10.69], "O87": [1.92, 6.2, 12.65], "O88": [3.96, 0.41, 8.9], "O89": [8.23, 12.45, 3.33], "O90": [9.57, 5.42, 0.74], "O91": [2.79, 8.46, 2.81], "O92": [9.47, 1.61, 9.86], "O93": [2.41, 12.83, 11.41], "O94": [6.44, 10.93, 5.06], "O95": [6.06, 4.38, 6.74], "O96": [6.32, 7.57, 7.95], "O97": [8.83, 6.16, 9.56], "O98": [11.71, 8.67, 2.54], "O99": [3.4, 3.55, 11.76], "O100": [4.47, 8.76, 0.38], "O101": [9.95, 9.49, 10.46], "O102": [0.57, 10.22, 11.31], "O103": [11.13, 7.52, 11.95], "O104": [4.73, -1.43, 11.38], "N105": [9.4, 1.2, 6.42]}}, "gap_in_hse06_ev": 4.92, "gap_in_r2scan_ev": 3.86, "levels": [{"charges": "+1/0", "above_valence_edge_in_hse06_ev": 2.45, "below_conduction_edge_in_hse06_ev": 2.48, "above_valence_edge_in_r2scan_ev": 1.16}, {"charges": "0/−1", "above_valence_edge_in_hse06_ev": 1.67, "below_conduction_edge_in_hse06_ev": 3.25, "above_valence_edge_in_r2scan_ev": 0.96}, {"charges": "+1/−1", "above_valence_edge_in_hse06_ev": 2.06, "below_conduction_edge_in_hse06_ev": 2.86, "above_valence_edge_in_r2scan_ev": 1.06}], "vertical_levels": [{"from_charge": "0", "to_charge": "+1", "above_valence_edge_in_hse06_ev": 0.02, "below_conduction_edge_in_hse06_ev": 4.9}, {"from_charge": "0", "to_charge": "−1", "above_valence_edge_in_hse06_ev": 2.6, "below_conduction_edge_in_hse06_ev": 2.32}, {"from_charge": "−1", "to_charge": "0", "above_valence_edge_in_hse06_ev": 0.75, "below_conduction_edge_in_hse06_ev": 4.18}], "u_by_charge_in_hse06_ev": {"0": -0.78}, "states_in_hse06": [{"charge": "+1", "unpaired_electrons": 0, "carriers": "on or beside the defect", "lowest_of_the_charges_tried_at_fermi_levels": "below 2.06 eV", "formation_energy_in_hse06_ev": 3.31, "formation_energy_in_r2scan_ev": 4.51, "correction_included_in_hse06_ev": 0.09, "bonds_of_the_added_N": "O at 1.41, La at 2.24, La at 2.39, La at 2.44, La at 2.57 Å", "new_bonds_between_anions": ["O59–N105 at 1.41 Å"], "other_minima": [{"uncorrected_energy_over_this_in_hse06_ev": 0.65, "unpaired_electrons": 0}, {"uncorrected_energy_over_this_in_hse06_ev": 1.64, "unpaired_electrons": 2}], "unpaired_electrons_tried_in_either_method": [0, 2], "starts": {"HSE06": 3, "r²SCAN": 12}, "largest_force_ev_per_angstrom": 0.009, "relaxed_positions_of_atoms_that_moved_over_0.15_angstrom": {"La1": [8.32, 12.1, 6.69], "La2": [6.04, -0.23, 10.47], "La3": [2.59, 11.19, 9.56], "La4": [4.04, 10.1, 3.64], "La6": [10.97, 12.21, 10.0], "La7": [7.73, 4.89, 2.53], "La8": [2.86, 5.78, 10.42], "La9": [1.47, 2.51, 10.3], "La10": [10.13, 7.22, 5.14], "La12": [3.71, 0.55, 1.29], "La13": [8.5, 6.93, 11.9], "La14": [5.94, 7.25, 5.64], "La15": [1.91, 1.11, 4.81], "La17": [1.65, 6.6, 4.09], "La18": [10.76, 2.23, 7.82], "La19": [7.87, 3.49, 5.8], "La20": [9.78, 10.4, 0.32], "La21": [12.31, 8.55, 10.23], "La22": [5.84, 0.7, 4.39], "La23": [10.2, 0.23, 4.24], "La24": [6.17, 10.04, 0.68], "La25": [6.97, 5.36, 8.68], "La26": [5.05, 11.11, 6.85], "La27": [12.64, 9.99, 3.48], "La28": [10.15, 3.15, 11.87], "La29": [4.68, 6.87, 1.92], "La30": [11.35, 3.91, 4.48], "La31": [7.96, 9.86, 3.7], "La33": [12.23, 0.47, 1.4], "La34": [1.99, 3.65, 1.6], "La35": [11.52, 6.6, 1.28], "La36": [10.81, 5.85, 8.32], "La38": [1.76, 4.35, 7.06], "La39": [5.17, 8.38, 9.81], "La40": [-0.45, 10.13, 6.53], "La41": [4.49, 4.09, 4.45], "La42": [2.4, 9.29, 0.29], "O43": [6.86, 15.35, 3.43], "O45": [6.3, 3.21, 9.56], "O46": [7.95, 11.42, 11.78], "O47": [12.51, 5.21, 2.99], "O48": [3.95, 9.81, 8.28], "O49": [9.72, 10.7, 5.19], "O50": [7.99, 7.97, 5.01], "O52": [5.09, 6.05, 9.94], "O53": [11.13, 11.14, 2.14], "O54": [4.33, 8.98, 5.67], "O57": [1.12, 8.68, 5.39], "O59": [9.92, 2.34, 5.32], "O60": [9.25, 4.3, 7.54], "O61": [2.95, 3.72, 9.01], "O63": [0.76, 0.5, 9.47], "O65": [12.24, -0.59, 5.27], "O66": [0.22, 1.7, 3.04], "O67": [6.46, 5.89, 0.74], "O68": [7.1, 10.9, 8.34], "O70": [12.57, 2.81, 6.23], "O71": [12.01, 3.9, 8.96], "O72": [9.26, 5.07, 4.35], "O73": [10.35, 8.12, 7.38], "O74": [12.15, 4.25, 0.13], "O75": [5.91, 5.86, 3.7], "O76": [5.18, -0.72, 2.56], "O77": [10.44, 12.14, 7.79], "O78": [3.4, 2.14, 3.09], "O79": [2.81, 8.32, 10.13], "O82": [1.16, 6.49, 8.61], "O83": [11.91, 5.72, 5.95], "O84": [5.74, 8.83, 2.87], "O85": [3.24, 5.25, 2.91], "O86": [7.31, 8.69, 10.78], "O87": [1.46, 6.96, 11.99], "O88": [4.22, 0.32, 8.99], "O89": [8.26, 12.33, 2.98], "O90": [9.46, 5.59, 0.94], "O91": [2.59, 8.38, 2.63], "O92": [9.94, 1.95, 10.0], "O93": [2.36, 13.58, 11.95], "O94": [6.68, 11.07, 5.14], "O95": [6.06, 4.74, 6.61], "O96": [6.6, 7.59, 7.92], "O97": [8.95, 6.49, 9.63], "O98": [11.44, 7.95, 3.34], "O99": [3.59, 4.18, 12.07], "O100": [4.51, 8.48, 0.16], "O101": [10.29, 9.93, 10.02], "O102": [0.86, 10.46, 11.26], "O103": [10.7, 7.9, 11.97], "O104": [4.42, -1.47, 11.57], "N105": [9.09, 1.45, 6.03]}}, {"charge": "0", "unpaired_electrons": 1, "carriers": "on or beside the defect", "formation_energy_in_hse06_ev": 5.75, "formation_energy_in_r2scan_ev": 5.67, "bonds_of_the_added_N": "La at 2.25, La at 2.44, La at 2.45, La at 2.58 Å", "atoms_with_most_spin": [{"atom": "N105", "spin": 0.8}], "other_minima": [{"uncorrected_energy_over_this_in_hse06_ev": 1.34, "unpaired_electrons": 1, "carriers": "some trapped elsewhere in the film"}], "unpaired_electrons_tried_in_either_method": [1], "starts": {"HSE06": 3, "r²SCAN": 13}, "largest_force_ev_per_angstrom": 0.013, "relaxed_positions_of_atoms_that_moved_over_0.15_angstrom": {"O49": [10.14, 10.39, 4.97], "O98": [11.85, 8.69, 2.36], "O102": [0.43, 10.33, 11.2]}}, {"charge": "−1", "unpaired_electrons": 0, "lowest_of_the_charges_tried_at_fermi_levels": "above 2.06 eV", "formation_energy_in_hse06_ev": 7.42, "formation_energy_in_r2scan_ev": 6.63, "correction_included_in_hse06_ev": 0.05, "bonds_of_the_added_N": "La at 2.29, La at 2.31, La at 2.35, La at 2.40 Å", "unpaired_electrons_tried_in_either_method": [0], "starts": {"HSE06": 1, "r²SCAN": 8}, "largest_force_ev_per_angstrom": 0.005, "relaxed_positions_of_atoms_that_moved_over_0.15_angstrom": {"O49": [10.21, 10.39, 4.95], "O73": [10.35, 7.93, 7.88], "O78": [3.25, 2.05, 2.82], "O97": [8.8, 5.77, 9.78], "O98": [11.88, 8.74, 2.26], "O102": [0.67, 10.09, 11.28]}}]}